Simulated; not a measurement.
{"formula": "Ba2Hg(BO3)2", "space_group": "C2/m", "property": "electric field gradients and quadrupole couplings", "method": {"name": "r²SCAN", "program": "dft", "known_error": "These runs use's own PAW data, which differ from the ground state's."}, "notes": ["The gradients are for atoms at rest. Vzz is the tensor's principal value of largest size. A coupling is the size of eQVzz/h, for the isotope's tabulated quadrupole moment Q (Stone, IAEA, INDC(NDS)-0833, 2021). A site's number counts its element's sites in the structure's order.", "Spin–orbit coupling is left out, which can move the gradients at and beside Hg. In our tests it moved some heavy elements' by next to nothing, and Bi's in Bi₂Se₃ by over half.", "We haven't compared a gradient at Hg with measurement, so the known error doesn't cover it.", "The remaining notes are on the crystal's structure and ground state.", "The gap in r²SCAN is typically 20 to 30% too narrow, by our tests."], "values": {"sites": {"Ba": {"Vzz_1e21_V_per_m2": -4.96, "asymmetry": 0.63, "isotope": "137Ba", "quadrupole_coupling_size_MHz": 28.3, "highest_NQR_line_MHz": 15.1}, "Hg": {"Vzz_1e21_V_per_m2": 47.3, "asymmetry": 0.25, "Vzz_axis": "at 89° to its shortest bond (to O)", "isotope": "201Hg", "quadrupole_coupling_size_MHz": 443, "highest_NQR_line_MHz": 224}, "B": {"Vzz_1e21_V_per_m2": 2.72, "asymmetry": 0.2, "isotope": "11B", "quadrupole_coupling_size_MHz": 2.67, "highest_NQR_line_MHz": 1.34}, "O1": {"Vzz_1e21_V_per_m2": -6.56, "asymmetry": 0.59, "isotope": "17O", "quadrupole_coupling_size_MHz": 4.06, "highest_NQR_line_MHz": 1.15}, "O2": {"Vzz_1e21_V_per_m2": -7.46, "asymmetry": 0.71, "isotope": "17O", "quadrupole_coupling_size_MHz": 4.62, "highest_NQR_line_MHz": 1.28}}}, "structure": {"cell": {"a": 10.087, "b": 5.295, "c": 6.618, "beta": 117.27}, "sites": [["Ba", "4i", 0.2037, 0, 0.6952], ["Hg", "2a", 0, 0, 0], ["B", "4i", 0.4596, 0, 0.2443], ["O", "4i", 0.3089, 0, 0.1626], ["O", "8j", 0.0413, 0.2753, 0.2892]], "relaxed_in": "r²SCAN", "starting_structure": "a calculated one from the Open Quantum Materials Database"}, "ground_state": {"method": "r²SCAN", "program": "dft", "energy_above_hull_meV_per_atom": 18, "magnetic_order": "none"}, "run_times": {"this_property": ["r²SCAN single point with electric field gradients (11 atoms, 245 k-points): 24 s on 4 vCPUs (Intel Xeon)."]}}